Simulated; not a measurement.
{"material": "amorphous Mg₀.₈Hf₀.₂O₁.₂ on Si", "family": "amorphous insulators on silicon, germanium and other cubic channels", "design": {"channel": "Si", "host": "Mg", "guest": "Hf", "share": 0.2, "nitrogen": 0}, "what": "one periodic stack of amorphous Mg₀.₈Hf₀.₂O₁.₂ and Si(001), with two interfaces", "formula": "Hf12Mg48O88Si88", "method": "A stack is periodic, with two abrupt interfaces on Si(001), and has no native oxide, interlayer, hydrogen or fixed charge. The insulator has just enough extra anions to take the electrons of the faces' cut bonds. The insulator was melted and quenched between the faces by the learned potential PET-MAD, with every mass set to 25 u, under restraints that keep the channel whole, its back bonds free of anions, the anions apart and the film unpolarised. Then r²SCAN relaxed it for up to about eight steps at one k-point, with the channel's inner planes held, and lined up the two sides by the potentials at their atoms. The insulator's edges are medians over 6 cells of the glass alone, which PET-MAD quenched and r²SCAN relaxed. They are from PBE0 with 1/ε∞ of exact exchange, in one snapshot of PET-MAD's zero-point and 300 K vibrations. The channel's edges are HSE06's at r²SCAN's lattice, with the valence edge raised as spin–orbit coupling raises r²SCAN's. The code is our DFT code, but for the channel's lattice and spin–orbit shift and the glass's ε∞, which are VASP's.", "check_against_measurements": {"summary": "This method failed its check, against internal photoemission from one group on 12 channels and photoemission from seven groups on silicon. Between channels, a change in the insulator's conduction edge over the channel's valence edge was 0.68 eV off (root mean square), where 0.5 was allowed and predicting no change gives 0.70. A change of insulator was 0.69 eV off for electrons, against 0.64, and 0.87 for holes, against 0.92. Without silica, both were about twice as far off as predicting no change. Against internal photoemission, the conduction edges of insulators other than silica lay 0.5 eV too low on silicon, on average, and 0.5 eV too high on germanium. Barriers for holes were 0.7 eV too high on average, and Al₂O₃'s and HfO₂'s on silicon 0.9 to 2.3 eV too high. Nine of the alloy channels weren't compared, SiGe among them. The channel's gap, which the barrier for electrons subtracts, is unchecked, as are the density, the permittivity and the bonds.", "properties": {}}, "caveats": ["The potential feels no long-range field, and it sets where the ions near the interface end up, and so the interface's dipole. Melting eight pairs again in r²SCAN moved their mean barriers by up to 0.7 eV, and the standard errors leave that out.", "A stack has a gap if r²SCAN gives it over 0.3 eV at its one k-point. The others are averaged in, and the mean is unsound if they are the majority.", "By our own rule, a cell is partly crystallised if its cations' strongest Bragg peak is over half a perfect crystal's. Glassy ones have 0.15 to 0.4 of it, and some lie between.", "The hybrid's gaps of these glasses can miss those of real films by about 2 eV either way. Silica's is 9.9 eV against a measured 8.9 (Afanas'ev and Stesmans, 2000)."], "against_photoemission": "This very pair wasn't compared. In the check's MgO on Si, the insulator's conduction edge over the channel's valence edge is 0.80 eV below one group's measured value, and the barrier for holes is 0.31 eV above what follows from that group's gap of the insulator. This design may miss by another amount.", "this_stack": {"electron_barrier_ev": 1.276, "hole_barrier_ev": 3.544, "r2scan_gap_at_one_k_point_ev": 1.085}, "mean_of_all_stacks": {"electron_barrier_ev": 1.344, "hole_barrier_ev": 3.477, "percent_with_a_gap": 100.0}, "partly_crystallised": false, "strongest_bragg_peak_of_the_cations": 0.25, "mean_atom_of_the_channel_faces": {"bonds_to_insulator_anions": 2.0, "bonds_to_insulator_cations": 0.0, "bonds_along_the_face": 0.0, "share_with_under_four_bonds": 0.0}, "largest_force_left_ev_angstrom": 0.068, "quench_ps": 14.1, "structure_from_learned_potential": {"lattice_angstrom": [[10.88, 0.0, 0.0], [0.0, 10.88, 0.0], [0.0, 0.0, 31.31]], "sites_fractional": [["Si", 0.0138, 0.0189, 0.4341], ["Si", 0.2261, 0.2202, 0.4396], ["Si", 0.9763, 0.4774, 0.4371], ["Si", 0.2675, 0.7749, 0.4346], ["Si", 0.4625, 0.993, 0.4376], ["Si", 0.7795, 0.2561, 0.4333], ["Si", 0.5046, 0.525, 0.4364], ["Si", 0.7287, 0.7175, 0.4338], ["Si", 0.1302, 0.377, 0.3965], ["Si", 0.3639, 0.1253, 0.3905], ["Si", 0.1249, 0.8785, 0.3913], ["Si", 0.3728, 0.6319, 0.3904], ["Si", 0.6226, 0.3736, 0.3967], ["Si", 0.8815, 0.1244, 0.3872], ["Si", 0.6254, 0.8827, 0.3971], ["Si", 0.8711, 0.6148, 0.3905], ["Si", 0.0067, 0.2562, 0.3478], ["Si", 0.2468, 0.9984, 0.3461], ["Si", 0.9987, 0.7489, 0.3492], ["Si", 0.2495, 0.5006, 0.3493], ["Si", 0.4994, 0.2509, 0.3501], ["Si", 0.7482, 0.9988, 0.3485], ["Si", 0.5042, 0.7554, 0.3489], ["Si", 0.7438, 0.4931, 0.3478], ["Si", 0.125, 0.125, 0.304], ["Si", 0.375, 0.375, 0.304], ["Si", 0.125, 0.625, 0.304], ["Si", 0.375, 0.875, 0.304], ["Si", 0.625, 0.125, 0.304], ["Si", 0.875, 0.375, 0.304], ["Si", 0.625, 0.625, 0.304], ["Si", 0.875, 0.875, 0.304], ["Si", 0.0, 0.0, 0.2606], ["Si", 0.25, 0.25, 0.2606], ["Si", 0.0, 0.5, 0.2606], ["Si", 0.25, 0.75, 0.2606], ["Si", 0.5, 0.0, 0.2606], ["Si", 0.75, 0.25, 0.2606], ["Si", 0.5, 0.5, 0.2606], ["Si", 0.75, 0.75, 0.2606], ["Si", 0.125, 0.375, 0.2172], ["Si", 0.375, 0.125, 0.2172], ["Si", 0.125, 0.875, 0.2172], ["Si", 0.375, 0.625, 0.2172], ["Si", 0.625, 0.375, 0.2172], ["Si", 0.875, 0.125, 0.2172], ["Si", 0.625, 0.875, 0.2172], ["Si", 0.875, 0.625, 0.2172], ["Si", 0.0, 0.25, 0.1737], ["Si", 0.25, 0.0, 0.1737], ["Si", 0.0, 0.75, 0.1737], ["Si", 0.25, 0.5, 0.1737], ["Si", 0.5, 0.25, 0.1737], ["Si", 0.75, 0.0, 0.1737], ["Si", 0.5, 0.75, 0.1737], ["Si", 0.75, 0.5, 0.1737], ["Si", 0.125, 0.125, 0.1303], ["Si", 0.375, 0.375, 0.1303], ["Si", 0.125, 0.625, 0.1303], ["Si", 0.375, 0.875, 0.1303], ["Si", 0.625, 0.125, 0.1303], ["Si", 0.875, 0.375, 0.1303], ["Si", 0.625, 0.625, 0.1303], ["Si", 0.875, 0.875, 0.1303], ["Si", 0.9964, 0.0052, 0.0881], ["Si", 0.2473, 0.2531, 0.0876], ["Si", 0.0005, 0.4998, 0.0842], ["Si", 0.2509, 0.749, 0.0867], ["Si", 0.5013, 0.0017, 0.087], ["Si", 0.7491, 0.2509, 0.084], ["Si", 0.5003, 0.4995, 0.085], ["Si", 0.7568, 0.7454, 0.0879], ["Si", 0.1248, 0.3712, 0.0406], ["Si", 0.3769, 0.1334, 0.0454], ["Si", 0.1282, 0.8849, 0.0474], ["Si", 0.3764, 0.63, 0.0414], ["Si", 0.6224, 0.3721, 0.0383], ["Si", 0.8777, 0.1256, 0.0409], ["Si", 0.6352, 0.8755, 0.0476], ["Si", 0.8802, 0.6293, 0.0394], ["Si", 0.027, 0.2192, 0.9957], ["Si", 0.2403, 0.0216, 0.0041], ["Si", 0.9923, 0.7897, 0.0012], ["Si", 0.2694, 0.4821, 1.0], ["Si", 0.4691, 0.267, 0.9949], ["Si", 0.7686, 0.9781, 0.0005], ["Si", 0.5274, 0.7456, 0.0024], ["Si", 0.7236, 0.5274, 0.9986], ["O", 0.4233, 0.7514, 0.5331], ["O", 0.4822, 0.1931, 0.9495], ["O", 0.1621, 0.6157, 0.8788], ["Hf", 0.3463, 0.923, 0.7463], ["Mg", 0.3056, 0.2304, 0.7532], ["O", 0.3602, 0.3929, 0.8712], ["Mg", 0.9925, 0.8678, 0.9086], ["Mg", 0.8962, 0.2813, 0.5146], ["O", 0.811, 0.4139, 0.545], ["O", 0.0773, 0.696, 0.6404], ["Mg", 0.4241, 0.2311, 0.8903], ["O", 0.2394, 0.0744, 0.7664], ["Mg", 0.8337, 0.59, 0.7547], ["O", 0.9014, 0.4988, 0.6348], ["Mg", 0.59, 0.0481, 0.6847], ["O", 0.213, 0.5355, 0.9559], ["Mg", 0.7052, 0.294, 0.8412], ["O", 0.3731, 0.7181, 0.8928], ["Mg", 0.1779, 0.3028, 0.8403], ["O", 0.0748, 0.7647, 0.9574], ["O", 0.5181, 0.9959, 0.7719], ["O", 0.6768, 0.1927, 0.7114], ["Mg", 0.7884, 0.6077, 0.8993], ["Mg", 0.0299, 0.0662, 0.5896], ["O", 0.365, 0.0648, 0.5751], ["Mg", 0.8577, 0.8679, 0.5136], ["O", 0.5265, 0.8547, 0.6054], ["O", 0.6258, 0.4475, 0.8289], ["Mg", 0.5398, 0.307, 0.7004], ["O", 0.8858, 0.3577, 0.4506], ["O", 0.9247, 0.721, 0.8853], ["O", 0.8777, 0.9867, 0.8833], ["O", 0.661, 0.3603, 0.6138], ["O", 0.6118, 0.5897, 0.5478], ["O", 0.9398, 0.1051, 0.7348], ["Mg", 0.4979, 0.0032, 0.9496], ["O", 0.1263, 0.905, 0.5907], ["Hf", 0.8489, 0.3474, 0.6086], ["O", 0.4446, 0.5614, 0.7858], ["O", 0.5051, 0.8188, 0.9585], ["O", 0.773, 0.9419, 0.8015], ["O", 0.4165, 0.9855, 0.6866], ["O", 0.0484, 0.4196, 0.8176], ["O", 0.1589, 0.4481, 0.6454], ["O", 0.6076, 0.6965, 0.6712], ["O", 0.7737, 0.7605, 0.6125], ["Mg", 0.6128, 0.1599, 0.7721], ["O", 0.4773, 0.2773, 0.7576], ["Mg", 0.4609, 0.0328, 0.8342], ["O", 0.1792, 0.2822, 0.7133], ["O", 0.1328, 0.1148, 0.986], ["Mg", 0.8455, 0.2705, 0.7255], ["Mg", 0.1527, 0.8675, 0.6559], ["Hf", 0.1796, 0.0132, 0.8317], ["O", 0.4606, 0.2301, 0.6485], ["Hf", 0.4009, 0.5604, 0.5412], ["O", 0.6915, 0.0583, 0.6321], ["Mg", 0.4741, 0.4124, 0.6256], ["O", 0.5938, 0.1972, 0.5462], ["Mg", 0.9481, 0.1503, 0.8935], ["Mg", 0.63, 0.4005, 0.5496], ["O", 0.7826, 0.2158, 0.7916], ["Hf", 0.902, 0.069, 0.7969], ["O", 0.3254, 0.8952, 0.8135], ["Mg", 0.5995, 0.6705, 0.6066], ["Mg", 0.7124, 0.0554, 0.8992], ["O", 0.9385, 0.4934, 0.8934], ["O", 0.6024, 0.6389, 0.4487], ["O", 0.4272, 0.5768, 0.6064], ["Mg", 0.2624, 0.8218, 0.9307], ["Mg", 0.2349, 0.6105, 0.6163], ["Mg", 0.8249, 0.8096, 0.8415], ["Mg", 0.5281, 0.613, 0.7224], ["Mg", 0.113, 0.0694, 0.7177], ["O", 0.7842, 0.2283, 0.891], ["O", 0.6705, 0.7115, 0.8645], ["O", 0.621, 0.6336, 0.9898], ["O", 0.9068, 0.2411, 0.6602], ["Hf", 0.0227, 0.5538, 0.6785], ["O", 0.9548, 0.7112, 0.5437], ["Mg", 0.5356, 0.7941, 0.8959], ["Hf", 0.3653, 0.8687, 0.5771], ["Mg", 0.8428, 0.5816, 0.5209], ["O", 0.9147, 0.6907, 0.7103], ["O", 0.3753, 0.3824, 0.9844], ["Mg", 0.6046, 0.6177, 0.8148], ["Mg", 0.8377, 0.0633, 0.6744], ["O", 0.6774, 0.9081, 0.5271], ["O", 0.3136, 0.9639, 0.964], ["Mg", 0.2769, 0.4308, 0.6924], ["O", 0.1105, 0.1275, 0.4514], ["O", 0.5377, 0.2115, 0.8376], ["Mg", 0.6028, 0.7461, 0.5119], ["O", 0.1699, 0.8861, 0.719], ["Mg", 0.3346, 0.1021, 0.642], ["O", 0.7087, 0.9235, 0.7066], ["Mg", 0.093, 0.2697, 0.6573], ["Mg", 0.6571, 0.0722, 0.5057], ["Mg", 0.5996, 0.1902, 0.6088], ["O", 0.6701, 0.6796, 0.7593], ["O", 0.4487, 0.4864, 0.4822], ["O", 0.7638, 0.1921, 0.4802], ["O", 0.9629, 0.2323, 0.5726], ["O", 0.9936, 0.53, 0.4851], ["Mg", 0.2886, 0.6292, 0.7611], ["O", 0.1521, 0.0967, 0.6507], ["Mg", 0.1038, 0.6415, 0.5149], ["Hf", 0.4131, 0.1966, 0.5308], ["O", 0.0354, 0.936, 0.798], ["Hf", 0.9661, 0.8064, 0.5975], ["O", 0.4551, 0.4625, 0.6896], ["O", 0.3057, 0.7901, 0.6307], ["O", 0.2692, 0.3629, 0.7907], ["O", 0.6863, 0.0251, 0.9611], ["Hf", 0.45, 0.3882, 0.8117], ["O", 0.4338, 0.3671, 0.5596], ["O", 0.1706, 0.5478, 0.7231], ["O", 0.2985, 0.1381, 0.8563], ["O", 0.2928, 0.2446, 0.4855], ["O", 0.1582, 0.6851, 0.7987], ["O", 0.4005, 0.7515, 0.728], ["O", 0.0453, 0.1538, 0.8398], ["O", 0.4887, 0.0717, 0.4823], ["Mg", 0.8559, 0.3627, 0.924], ["O", 0.7622, 0.4923, 0.9502], ["O", 0.2057, 0.7132, 0.4745], ["O", 0.5443, 0.9781, 0.8872], ["O", 0.9289, 0.4416, 0.7292], ["O", 0.161, 0.8956, 0.8821], ["O", 0.925, 0.9028, 0.6579], ["Hf", 0.7812, 0.7809, 0.677], ["O", 0.7806, 0.7245, 0.483], ["O", 0.3709, 0.8791, 0.4503], ["Mg", 0.4554, 0.8063, 0.6658], ["Mg", 0.0439, 0.7844, 0.7622], ["O", 0.9437, 0.9613, 0.4734], ["Mg", 0.6543, 0.8695, 0.7631], ["Mg", 0.3131, 0.5452, 0.9014], ["O", 0.9089, 0.6829, 0.8002], ["Mg", 0.0575, 0.599, 0.9286], ["Mg", 0.1007, 0.4063, 0.7583], ["O", 0.9788, 0.252, 0.9478], ["O", 0.2261, 0.5836, 0.5549], ["Mg", 0.2508, 0.7527, 0.8472], ["Hf", 0.0222, 0.5854, 0.8393], ["O", 0.8819, 0.8838, 0.9824], ["Mg", 0.7057, 0.9271, 0.5892], ["O", 0.8901, 0.9564, 0.5707]]}, "structure_after_r2scan": {"lattice_angstrom": [[10.88, 0.0, 0.0], [0.0, 10.88, 0.0], [0.0, 0.0, 31.31]], "sites_fractional": [["Si", 0.0091, 0.0181, 0.4329], ["Si", 0.2248, 0.2158, 0.4387], ["Si", 0.9745, 0.4745, 0.4358], ["Si", 0.2645, 0.7729, 0.4334], ["Si", 0.4617, 0.988, 0.4361], ["Si", 0.7752, 0.2557, 0.4318], ["Si", 0.5005, 0.5248, 0.4349], ["Si", 0.726, 0.7143, 0.4332], ["Si", 0.1304, 0.375, 0.3964], ["Si", 0.3633, 0.1224, 0.3899], ["Si", 0.122, 0.8779, 0.3912], ["Si", 0.3699, 0.6308, 0.3894], ["Si", 0.6191, 0.3735, 0.3963], ["Si", 0.8783, 0.1244, 0.3863], ["Si", 0.6258, 0.8812, 0.3971], ["Si", 0.87, 0.614, 0.3901], ["Si", 0.006, 0.2555, 0.3475], ["Si", 0.245, 0.9965, 0.3458], ["Si", 0.9979, 0.7482, 0.3487], ["Si", 0.2482, 0.499, 0.3485], ["Si", 0.4976, 0.2493, 0.3495], ["Si", 0.7471, 0.9975, 0.3479], ["Si", 0.5035, 0.7544, 0.3487], ["Si", 0.7429, 0.4921, 0.3475], ["Si", 0.125, 0.125, 0.304], ["Si", 0.375, 0.375, 0.304], ["Si", 0.125, 0.625, 0.304], ["Si", 0.375, 0.875, 0.304], ["Si", 0.625, 0.125, 0.304], ["Si", 0.875, 0.375, 0.304], ["Si", 0.625, 0.625, 0.304], ["Si", 0.875, 0.875, 0.304], ["Si", 0.0, 0.0, 0.2606], ["Si", 0.25, 0.25, 0.2606], ["Si", 0.0, 0.5, 0.2606], ["Si", 0.25, 0.75, 0.2606], ["Si", 0.5, 0.0, 0.2606], ["Si", 0.75, 0.25, 0.2606], ["Si", 0.5, 0.5, 0.2606], ["Si", 0.75, 0.75, 0.2606], ["Si", 0.125, 0.375, 0.2172], ["Si", 0.375, 0.125, 0.2172], ["Si", 0.125, 0.875, 0.2172], ["Si", 0.375, 0.625, 0.2172], ["Si", 0.625, 0.375, 0.2172], ["Si", 0.875, 0.125, 0.2172], ["Si", 0.625, 0.875, 0.2172], ["Si", 0.875, 0.625, 0.2172], ["Si", 0.0, 0.25, 0.1737], ["Si", 0.25, 0.0, 0.1737], ["Si", 0.0, 0.75, 0.1737], ["Si", 0.25, 0.5, 0.1737], ["Si", 0.5, 0.25, 0.1737], ["Si", 0.75, 0.0, 0.1737], ["Si", 0.5, 0.75, 0.1737], ["Si", 0.75, 0.5, 0.1737], ["Si", 0.125, 0.125, 0.1303], ["Si", 0.375, 0.375, 0.1303], ["Si", 0.125, 0.625, 0.1303], ["Si", 0.375, 0.875, 0.1303], ["Si", 0.625, 0.125, 0.1303], ["Si", 0.875, 0.375, 0.1303], ["Si", 0.625, 0.625, 0.1303], ["Si", 0.875, 0.875, 0.1303], ["Si", 0.9978, 0.0038, 0.0878], ["Si", 0.2483, 0.2515, 0.0875], ["Si", 0.001, 0.4987, 0.0843], ["Si", 0.2516, 0.748, 0.0867], ["Si", 0.5024, 0.0006, 0.087], ["Si", 0.75, 0.2499, 0.0841], ["Si", 0.5006, 0.4986, 0.085], ["Si", 0.7573, 0.7447, 0.0878], ["Si", 0.1248, 0.3693, 0.0406], ["Si", 0.3775, 0.1304, 0.0451], ["Si", 0.1294, 0.8827, 0.0468], ["Si", 0.3761, 0.628, 0.0411], ["Si", 0.6225, 0.3706, 0.0382], ["Si", 0.8776, 0.1238, 0.0406], ["Si", 0.6347, 0.8738, 0.0472], ["Si", 0.8806, 0.6274, 0.039], ["Si", 0.0281, 0.2169, 0.9959], ["Si", 0.2404, 0.0203, 0.0033], ["Si", 0.9927, 0.7872, 0.001], ["Si", 0.2704, 0.4783, 0.0002], ["Si", 0.4694, 0.2648, 0.9949], ["Si", 0.7703, 0.9748, 0.0003], ["Si", 0.5276, 0.7423, 0.0023], ["Si", 0.7231, 0.5262, 0.9986], ["O", 0.4178, 0.7444, 0.5333], ["O", 0.4853, 0.1909, 0.9494], ["O", 0.1631, 0.6068, 0.8785], ["Hf", 0.3462, 0.9142, 0.7464], ["Mg", 0.3037, 0.2221, 0.7535], ["O", 0.361, 0.3868, 0.8709], ["Mg", 0.9946, 0.8624, 0.9077], ["Mg", 0.8933, 0.2757, 0.5132], ["O", 0.808, 0.4065, 0.5441], ["O", 0.0734, 0.6866, 0.6396], ["Mg", 0.4252, 0.225, 0.8903], ["O", 0.2393, 0.0654, 0.7662], ["Mg", 0.8321, 0.583, 0.7543], ["O", 0.9031, 0.4856, 0.633], ["Mg", 0.5896, 0.0389, 0.6851], ["O", 0.2131, 0.5307, 0.9559], ["Mg", 0.7065, 0.2882, 0.8408], ["O", 0.3751, 0.7108, 0.8928], ["Mg", 0.1782, 0.2989, 0.8406], ["O", 0.0737, 0.7593, 0.9569], ["O", 0.5184, 0.9878, 0.7712], ["O", 0.6749, 0.1855, 0.711], ["Mg", 0.7897, 0.6042, 0.8997], ["Mg", 0.0282, 0.0576, 0.5879], ["O", 0.3584, 0.0571, 0.5739], ["Mg", 0.8568, 0.8609, 0.5127], ["O", 0.5196, 0.8493, 0.6049], ["O", 0.6268, 0.4405, 0.8271], ["Mg", 0.5369, 0.2981, 0.7], ["O", 0.8831, 0.3552, 0.4485], ["O", 0.9253, 0.7164, 0.8842], ["O", 0.8804, 0.9828, 0.8821], ["O", 0.6589, 0.3501, 0.6132], ["O", 0.6074, 0.5829, 0.5472], ["O", 0.9396, 0.0972, 0.7356], ["Mg", 0.4998, 0.0006, 0.9501], ["O", 0.1276, 0.8954, 0.589], ["Hf", 0.8464, 0.3354, 0.6076], ["O", 0.4428, 0.5542, 0.7859], ["O", 0.5019, 0.8161, 0.9585], ["O", 0.7728, 0.9352, 0.8015], ["O", 0.4147, 0.9779, 0.6868], ["O", 0.0466, 0.4142, 0.817], ["O", 0.1583, 0.4374, 0.645], ["O", 0.6046, 0.6908, 0.6707], ["O", 0.771, 0.7535, 0.6113], ["Mg", 0.6123, 0.1528, 0.7722], ["O", 0.4758, 0.2691, 0.7574], ["Mg", 0.4619, 0.0259, 0.8342], ["O", 0.1772, 0.2729, 0.7135], ["O", 0.1336, 0.1133, 0.9848], ["Mg", 0.8443, 0.2609, 0.726], ["Mg", 0.1474, 0.8585, 0.6564], ["Hf", 0.1817, 0.0067, 0.8318], ["O", 0.4565, 0.2224, 0.6479], ["Hf", 0.3979, 0.5525, 0.5407], ["O", 0.6902, 0.0493, 0.6321], ["Mg", 0.4708, 0.4029, 0.625], ["O", 0.5921, 0.1849, 0.5462], ["Mg", 0.9502, 0.1462, 0.894], ["Mg", 0.6276, 0.3925, 0.5496], ["O", 0.7823, 0.2079, 0.7914], ["Hf", 0.9021, 0.0624, 0.7983], ["O", 0.3269, 0.8877, 0.8136], ["Mg", 0.5944, 0.6642, 0.6062], ["Mg", 0.7138, 0.0506, 0.8988], ["O", 0.9376, 0.4883, 0.8928], ["O", 0.5977, 0.6387, 0.4475], ["O", 0.4247, 0.5672, 0.606], ["Mg", 0.2656, 0.8165, 0.9313], ["Mg", 0.2322, 0.6007, 0.6161], ["Mg", 0.8248, 0.8024, 0.8406], ["Mg", 0.5264, 0.6063, 0.7222], ["Mg", 0.1118, 0.0601, 0.7181], ["O", 0.7857, 0.2231, 0.8906], ["O", 0.6706, 0.7052, 0.8642], ["O", 0.6216, 0.6324, 0.9877], ["O", 0.9056, 0.2302, 0.6593], ["Hf", 0.0194, 0.5436, 0.6776], ["O", 0.9532, 0.7044, 0.5427], ["Mg", 0.5367, 0.7888, 0.8963], ["Hf", 0.3556, 0.8605, 0.5771], ["Mg", 0.842, 0.5744, 0.5205], ["O", 0.9065, 0.6778, 0.7076], ["O", 0.3757, 0.3792, 0.9832], ["Mg", 0.6026, 0.6113, 0.8147], ["Mg", 0.8369, 0.0546, 0.6743], ["O", 0.6753, 0.9004, 0.5261], ["O", 0.3126, 0.964, 0.9625], ["Mg", 0.2748, 0.422, 0.6925], ["O", 0.1074, 0.1251, 0.4503], ["O", 0.539, 0.2047, 0.8371], ["Mg", 0.5977, 0.7401, 0.5117], ["O", 0.1675, 0.877, 0.7194], ["Mg", 0.3318, 0.0931, 0.6419], ["O", 0.7098, 0.9164, 0.7065], ["Mg", 0.0912, 0.2594, 0.6577], ["Mg", 0.6573, 0.065, 0.5045], ["Mg", 0.596, 0.1802, 0.6088], ["O", 0.6684, 0.6722, 0.7593], ["O", 0.4421, 0.4868, 0.4805], ["O", 0.758, 0.1904, 0.4784], ["O", 0.9593, 0.2223, 0.5706], ["O", 0.9928, 0.5235, 0.4842], ["Mg", 0.2865, 0.6196, 0.7609], ["O", 0.1504, 0.086, 0.6509], ["Mg", 0.1029, 0.6356, 0.514], ["Hf", 0.4124, 0.1861, 0.5299], ["O", 0.0361, 0.9305, 0.7984], ["Hf", 0.9649, 0.7983, 0.5967], ["O", 0.4537, 0.4548, 0.6895], ["O", 0.3007, 0.7799, 0.6311], ["O", 0.2679, 0.3559, 0.7904], ["O", 0.6888, 0.0204, 0.9603], ["Hf", 0.4495, 0.3808, 0.8113], ["O", 0.434, 0.3586, 0.5579], ["O", 0.1676, 0.5392, 0.7226], ["O", 0.3004, 0.1321, 0.8558], ["O", 0.2918, 0.2382, 0.4848], ["O", 0.1596, 0.6791, 0.7989], ["O", 0.3969, 0.7427, 0.7276], ["O", 0.0476, 0.149, 0.8398], ["O", 0.4888, 0.066, 0.4808], ["Mg", 0.8545, 0.3581, 0.9241], ["O", 0.7626, 0.4887, 0.9503], ["O", 0.2007, 0.7121, 0.4732], ["O", 0.5456, 0.9727, 0.8872], ["O", 0.9263, 0.4323, 0.7284], ["O", 0.1634, 0.8878, 0.8818], ["O", 0.925, 0.8946, 0.657], ["Hf", 0.7783, 0.7742, 0.6757], ["O", 0.779, 0.7169, 0.4822], ["O", 0.3696, 0.8752, 0.4491], ["Mg", 0.4509, 0.7986, 0.6652], ["Mg", 0.0478, 0.7804, 0.7631], ["O", 0.9368, 0.9597, 0.4719], ["Mg", 0.6552, 0.8621, 0.763], ["Mg", 0.3146, 0.5387, 0.9018], ["O", 0.9107, 0.6772, 0.7988], ["Mg", 0.0587, 0.5922, 0.9288], ["Mg", 0.0984, 0.3981, 0.758], ["O", 0.9792, 0.2498, 0.9478], ["O", 0.2233, 0.5765, 0.5544], ["Mg", 0.2526, 0.7454, 0.8476], ["Hf", 0.0226, 0.5798, 0.839], ["O", 0.8835, 0.8814, 0.9817], ["Mg", 0.7018, 0.9198, 0.5883], ["O", 0.8891, 0.9478, 0.5697]]}, "definitions": "The barrier for holes is the channel's valence edge less the insulator's, and that for electrons is the insulator's conduction edge less the channel's. By our own rule, the glass's valence edge passes over one filled level for every 20 anions, which in oxides usually puts it 0.2 to 0.7 eV under the highest, and with nitrogen can put it further. Its conduction edge passes over up to as many empty levels that are spread over fewer than ten atoms.", "run_times": ["r²SCAN and HSE06 on the channel's crystal in our DFT code (8 atoms): 26 s on 16 vCPUs (Intel Xeon).", "melt, quench and vibrations of the glass with PET-MAD, 6 runs (121 atoms): 2,111 to 2,794 s each on 4 vCPUs (AMD EPYC).", "r²SCAN relaxation of the glass in our DFT code, 6 runs (121 atoms): 128 to 686 s each on 16 vCPUs (AMD EPYC, Intel Xeon).", "levels of the glass in our DFT code, once with HSE06 and twice with dielectric-dependent PBE0, 6 runs (121 atoms): 360 to 688 s each on 16 vCPUs (AMD EPYC, Intel Xeon).", "melt and quench of the insulator on the channel with PET-MAD, 10 runs (236 atoms): 1,014 to 1,491 s each on 16 vCPUs (AMD EPYC).", "r²SCAN relaxation of the stack in our DFT code, 10 runs (236 atoms): 115 to 279 s each on 16 vCPUs (AMD EPYC, Intel Xeon)."]}